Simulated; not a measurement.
{"formula": "La2SnS5", "space_group": "Pbam", "property": "Seebeck coefficient against doping and temperature", "of": {"carriers": "holes"}, "method": {"name": "Boltzmann equation at a constant relaxation time, on HSE06's bands with spin–orbit coupling, as our own script fitted them to its levels and r²SCAN's", "program": "The DFT code and BoltzTraP2 26.3.1", "known_error": "In our tests on 16 doped crystals with gaps under 1 eV in r²SCAN, it missed 66 measured coefficients by 20 μV/K in the median, and nine in ten by under 70. Our checks add no k-points between the lines that a note describes, so a value can occasionally be off by several times what they show, above all where many bands cross near an edge, as in a supercell."}, "notes": ["Each mass is that of one parabolic band with as many holes and the same conductivity or Seebeck coefficient. Those are of the holes alone, and count the undoped crystal's own among them.", "The values without an axis are for grains of all orientations side by side.", "While one sign of carrier conducts, the coefficient depends on how the relaxation time changes with energy, and not on its length. The second set of values has scattering in proportion to the density of states, which in doped crystals missed measurements by more, nearly always falling short, and sometimes had the wrong sign.", "The highest power factor is sought among the dopings of 10¹⁷ to 10²¹ per cm³ that give the coefficient the carriers' own sign, and leave the Fermi level within 0.5 eV of the gap.", "Doping only moves the Fermi level in the static crystal's bands, which is crude at 10²¹ per cm³. Phonon drag and polarons are left out, and whether the crystal can be so doped or so heated isn't calculated."], "caution": "Some of these results are doubtful; see the notes after them.", "values": {"net_doping_per_cm3": [1e+18, 1e+19, 1e+20, 1e+21], "seebeck_coefficient_microvolt_per_K": {"300 K": [514, 317, 139, 43], "600 K": [575, 413, 224, 83], "900 K": [-40, 413, 279, 113]}, "seebeck_coefficient_with_scattering_by_density_of_states_microvolt_per_K": {"300 K": [462, 266, 91, -8], "600 K": [249, 344, 157, 16], "900 K": [-345, 24, 201, 51]}, "seebeck_coefficient_by_axis_microvolt_per_K": {"a": {"300 K": [515, 319, 142, 39], "600 K": [595, 415, 225, 75], "900 K": [194, 443, 275, 103]}, "b": {"300 K": [509, 313, 134, 32], "600 K": [489, 400, 210, 67], "900 K": [-305, 273, 259, 92]}, "c": {"300 K": [513, 317, 137, 51], "600 K": [576, 414, 226, 94], "900 K": [-46, 419, 287, 128]}}, "conductivity_over_relaxation_time_1e18_per_ohm_m_s": {"300 K": [0.043, 0.43, 4.1, 26], "600 K": [0.038, 0.36, 3.4, 24], "900 K": [0.14, 0.31, 2.8, 21]}, "conductivity_over_relaxation_time_by_axis_1e18_per_ohm_m_s": {"a": {"300 K": [0.06, 0.59, 5.7, 38], "600 K": [0.052, 0.51, 4.9, 33], "900 K": [0.13, 0.43, 4.0, 29]}, "b": {"300 K": [0.015, 0.15, 1.4, 7.2], "600 K": [0.013, 0.12, 1.1, 6.5], "900 K": [0.11, 0.11, 0.85, 5.6]}, "c": {"300 K": [0.054, 0.54, 5.2, 33], "600 K": [0.047, 0.45, 4.3, 31], "900 K": [0.19, 0.4, 3.6, 28]}}, "undoped_seebeck_coefficient_microvolt_per_K": {"300 K": -452, "600 K": -234, "900 K": -174}, "undoped_seebeck_coefficient_with_scattering_by_density_of_states_microvolt_per_K": {"300 K": -975, "600 K": -501, "900 K": -340}, "undoped_seebeck_coefficient_by_axis_microvolt_per_K": {"a": {"300 K": -100, "600 K": 14, "900 K": 41}, "b": {"300 K": -843, "600 K": -469, "900 K": -353}, "c": {"300 K": -430, "600 K": -236, "900 K": -182}}, "undoped_conductivity_over_relaxation_time_1e18_per_ohm_m_s": {"300 K": 1.5e-05, "600 K": 0.013, "900 K": 0.16}, "undoped_conductivity_over_relaxation_time_by_axis_1e18_per_ohm_m_s": {"a": {"300 K": 1.4e-05, "600 K": 0.011, "900 K": 0.13}, "b": {"300 K": 1.3e-05, "600 K": 0.012, "900 K": 0.15}, "c": {"300 K": 1.8e-05, "600 K": 0.017, "900 K": 0.21}}, "undoped_carriers_of_each_sign_per_cm3": {"300 K": 94000000000000.0, "600 K": 9.6e+16, "900 K": 1.4e+18}, "fermi_level_below_the_valence_band_top_eV": {"300 K": [-0.09, -0.03, 0.05, 0.23], "600 K": [-0.24, -0.12, 0.01, 0.21], "900 K": [-0.37, -0.24, -0.06, 0.18]}, "conductivity_mass_in_electron_masses": {"300 K": [0.65, 0.66, 0.69, 1.1], "600 K": [0.78, 0.78, 0.82, 1.2], "900 K": [0.96, 0.97, 1.0, 1.4]}, "seebeck_mass_in_electron_masses": {"300 K": [1.2, 1.2, 1.2, 1.5], "600 K": [1.2, 1.2, 1.3, 1.4], "900 K": [1.3, 1.3, 1.3, 1.4]}, "highest_power_factor_over_relaxation_time_1e10_W_per_m_K2_s": {"300 K": 7.9, "600 K": 20, "900 K": 30}, "doping_at_that_power_factor_per_cm3": {"300 K": 1e+20, "600 K": 3e+20, "900 K": 5e+20}, "seebeck_coefficient_at_that_power_factor_microvolt_per_K": {"300 K": 142, "600 K": 148, "900 K": 163}, "gap_of_these_bands_eV": 0.6}, "structure": {"cell": {"a": 7.978, "b": 11.352, "c": 4.024}, "sites": [["La", "4g", 0.0742, 0.3312, 0], ["Sn", "2b", 0, 0, 0.5], ["S", "2d", 0, 0.5, 0.5], ["S", "4g", 0.1867, 0.0697, 0], ["S", "4h", 0.1431, 0.7987, 0.5]], "relaxed_in": "r²SCAN", "starting_structure": "a calculated one from the Materials Project"}, "ground_state": {"method": "r²SCAN", "program": "dft", "energy_above_hull_meV_per_atom": 0, "magnetic_order": "none"}, "notes_on_the_results": {"notes": ["The bands are r²SCAN's, corrected by a fit to HSE06's own levels at 38 k-points. Near the edges the fit misses a point that is left out of it by about 5 meV, on average.", "The bands have a gap of 0.60 eV, against a gap of 0.21 eV in r²SCAN with spin–orbit coupling. HSE06 was made self-consistent on a thin k-mesh, which can widen a narrow gap by about 0.05 eV. HSE06 places f bands only roughly, so these results would be unreliable if the narrow f bands of La lay near a band edge, which this calculation doesn't tell.", "Within 0.3 eV of their top, the valence bands have maxima at a point near k = (0, 0, 0.14) (2 valleys), at a point near k = (0, 0.5, 0.18) (2 valleys, 0.16 eV lower) and at the zone-boundary point k = (0.5, 0.5, 0) (one valley, 0.29 eV lower). Here k is in the reciprocal axes of the conventional cell. Valleys with a barrier of under 15 meV between them count as one. Where two bands cross, the interpolation can make the crossing look like a valley.", "The sums count the calculated bands' states within 1.2 eV of the band edges, with BoltzTraP2's limit on the Fermi function's argument (fd._FD_XMAX) set to 60. For the second set, our script finds the mean squared velocity at each energy in bins of 0.005 meV, on up to eight randomly shifted k-meshes.", "BoltzTraP2 interpolated the bands from 303 k-points that symmetry leaves distinct, and misses further points near the edges by about 1 meV. The crystal's lattice planes lie up to 11.4 Å apart, so each k-point near a band edge was put on a line of 12 across the zone, at right angles to those planes. As a check, the sums were repeated with lines of half as many, and with a Fourier series that is smoother from one line to the next, each time with other random shifts. That changes the given tables of Seebeck coefficients and conductivities by 3% or less, with a coefficient's size taken as at least 86 μV/K and at most 500.", "The undoped crystal's own electrons and holes change the coefficient by 10 μV/K or more up to 10¹⁸ per cm³ at 600 K and up to 10¹⁹ at 900 K, and the second set's often at heavier doping and lower temperature too. Those values, of which some even have their sign reversed, hang on the gap, and on giving electrons and holes the same relaxation time.", "The undoped values hang on the gap, and the coefficient above all on the assumption that electrons and holes have the same relaxation time. At 300 and 600 K they hold only for a perfect crystal, since a real one's defects can outnumber so few carriers.", "The remaining notes are on the crystal's structure and ground state.", "In r²SCAN, a gap as narrow as this crystal's is often half the real one, or less."]}, "run_times": {"this_property": ["r²SCAN+SOC single point with band energies, 6 runs (16 atoms, 60 k-points): from 16 s (bands at 3 k-points) to 62 s (bands at 76 k-points) on 16 vCPUs (AMD EPYC), summing to 3.3 min.", "Gaussian-process model of a hybrid's correction to the bands, 3 runs: 1 s each on 4 vCPUs (Intel Xeon), summing to 3 s.", "HSE06+SOC single point with band energies, 3 runs (16 atoms, 18 k-points, light settings): from 98 s (bands at 9 k-points) to 1.8 min (bands at 12 k-points) on 32 vCPUs (AMD EPYC), summing to 5.1 min.", "r²SCAN+SOC single point with band energies, 2 runs (16 atoms, 60 k-points): 64 s (bands at 84 k-points) and 6.7 min (bands at 85 k-points) on 16 vCPUs (Intel Xeon).", "BoltzTraP2, band interpolation and Boltzmann transport, 3 runs (16 atoms, 7 bands): from 7 s (227 irreducible k-points) to 13 s (303 irreducible k-points) on 4 vCPUs (AMD EPYC), summing to 28 s.", "BoltzTraP2, band interpolation and search for valleys (16 atoms, 7 bands, 140 irreducible k-points): 3 s on 4 vCPUs (AMD EPYC).", "Together these used 5.7 vCPU-hours."]}}